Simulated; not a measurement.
{"formula": "Rh8Sn", "space_group": "I4/mmm", "property": "optical response and colour of a metal", "method": {"name": "r²SCAN", "program": "dft", "known_error": "In our tests on 21 metals, its reflectance near 633 nm missed the measured one by 4 percentage points in the median, but by 19 to 28 in copper, TiN and AuAl₂, and in an earlier test by 38 in VN."}, "notes": ["The spectrum is that of independent particles, without local fields or spin–orbit coupling. The free electrons' damping isn't calculated, but taken as 0.1 eV. The transitions between bands are smeared by 0.1 eV, and their lifetimes, which would smooth peaks and dips, are left out.", "A reflectance is a flat surface's at normal incidence, and the colour is that of its mirror reflection in daylight. They and ε are means over polarisations. The film is free-standing and has that mean ε, and the sunlight is AM1.5G. The sphere is far smaller than the wavelength, and a value for a range is a mean over photon energy.", "These are the figures of the magnetic order that is given, and can change much with that order. The plasma energy and colour can be far off if the moments are false.", "The lowest plasmon is taken as the first energy at which ε₁ rises through zero with an ε₂ under 2, or under 5 if that zero is sharp. The strongest peak of energy loss can lie far higher. Over 8 eV ε₁ often grazes zero, so the plasmon can be many eV wide, and another zero could have counted. Its energy hasn't been tested against measurement."], "caution": "The crystal's structure or ground state is in some doubt; see the notes after the results.", "values": {"unscreened_plasma_energy_of_free_electrons_eV": 4.53, "least_unscreened_plasma_energy_over_polarisations_eV": 4.37, "polarisation_of_plasmon_and_onset": "along c", "lowest_plasmon_eV": 21.83, "interband_onset_eV": null, "reflectance_percent": {"450 nm": 71, "550 nm": 72, "633 nm": 74, "650 nm": 75}, "permittivity_at_633_nm": {"ε1": -21, "ε2": 29}, "interband_ε2": {"0.5 eV": 205, "0.75 eV": 109, "1 eV": 74, "1.25 eV": 59, "1.5 eV": 43, "2 eV": 28, "3 eV": 15, "5 eV": 5.4}, "plasmonic_quality_−ε1/ε2_at_633_nm": 0.72, "colour_CIELAB": {"L*": 88, "a*": 1, "b*": 1, "C*": 1}, "sunlight_absorbed_by_an_opaque_piece_percent": 23, "daylight_through_a_10_nm_film_percent": 14, "width_of_hyperbolic_range_eV": 0.0, "absorption_of_a_small_sphere_in_water_um2_per_um3": {"400 to 700 nm": 9.2, "700 to 1350 nm": 2.1}, "mean_interband_ε2_from_800_to_2500_nm": 87}, "structure": {"cell": {"a": 8.181, "c": 3.866}, "sites": [["Rh", "8h", 0.3283, 0.3283, 0], ["Rh", "8i", 0.3368, 0, 0], ["Sn", "2a", 0, 0, 0]], "relaxed_in": "r²SCAN", "starting_structure": "a calculated one from the Alexandria database"}, "ground_state": {"method": "r²SCAN", "program": "dft", "energy_above_hull_meV_per_atom": 56, "magnetic_order": "ferromagnetic", "kind_of_order_is_decided_in_this_method": false}, "notes_on_the_results": {"notes": ["The free electrons' plasma energy is 4.53 eV (4.4 across c and 4.9 along c). The plasmon is given for light polarised along c, where the crystal conducts best. That polarisation's ε₁ first rises through zero at 8.32 eV, but with an ε₂ of 2.5 that is too damped to count as a plasmon. With such a loss a zero counts only if its width is under a fifth of its energy, and this one's width is 4.77 eV. The lowest zero that is sharp, or has little loss, is the plasmon at 21.83 eV.", "For light polarised along c, the ε₂ of the transitions between bands is already over 1 at 0.3 eV, the lowest energy that is looked at, so no onset is given. A clear window, in which it stays under 1 just above the plasmon, is looked for only where the plasmon lies under 5 eV.", "At 633 nm, depending on the polarisation, it reflects 72% across c and 77% along c, a contrast of 5 points.", "The absorption of a small sphere of it in water has no strong, clear peak between 0.5 and 5 eV, but rises to 94 μm² per μm³ by 5 eV. The sphere's plasmon needs ε₁ near −3.5 and a small ε₂.", "The remaining notes are on the crystal's structure and ground state.", "The magnetic order is undecided, since the lowest states are too close to rank with confidence. DFT often gives a metal weak moments that the real one lacks, so this one's may not be real."]}, "run_times": {"this_property": ["r²SCAN single point with independent-particle optics (9 atoms, 648 k-points, 163 bands, k·p interpolation between the k-points, spin-polarised): 4.8 min on 4 vCPUs (Intel Xeon)."]}}